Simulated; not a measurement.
{"formula": "KHf2(AsO4)3", "space_group": "R-3c", "property": "refractive index and optical absorption", "method": {"name": "r²SCAN by independent particles, moved to HSE06's gap, without excitons, local fields, phonons or spin–orbit coupling", "program": "dft", "known_error": "In our tests on 54 crystals with direct gaps over 1.2 eV, it missed the refractive index measured below the gap by 3% on average, while Abbe numbers were about a quarter too high, and absorption near the edge was often only half the measured."}, "notes": ["The onsets share the error of HSE06's gap. In our tests on 19 crystals other than halides to which it gave over 6 eV, HSE06 missed the measured gap, mostly an edge of absorption, by 0.65 eV on average, and was usually too narrow.", "The remaining notes are on the crystal's structure and ground state.", "The gap in r²SCAN is typically 20 to 30% too narrow, by our tests."], "structure": {"cell": {"a": 9.08, "c": 24.404}, "sites": [["K", "6b", 0, 0, 0], ["Hf", "12c", 0, 0, 0.1473], ["As", "18e", 0.2846, 0, 0.25], ["O", "36f", 0.0282, 0.1906, 0.9058], ["O", "36f", 0.0438, 0.2048, 0.1945]], "relaxed_in": "r²SCAN", "starting_structure": "a calculated one from the Materials Cloud three-dimensional crystals database, as copied in the data set Massive Atomic Diversity"}, "values": {"refractive_index_at_long_wavelengths": 1.67, "electronic_permittivity": 2.81, "refractive_index_at_589_nm": 1.69, "refractive_index_at_589_nm_by_polarisation": {"across c": 1.69, "along c": 1.71}, "birefringence_at_long_wavelengths": 0.018, "birefringence_at_589_nm": 0.018, "abbe_number": 51, "onset_of_direct_absorption_at_1_per_μm_eV": 7.0, "onset_above_band_gap_eV": 0.71, "onset_of_direct_absorption_at_10_per_μm_eV": 7.24, "direct_absorption_at_589_nm_per_μm": 0, "efficiency_of_an_ideal_solar_cell_0.5_μm_thick_by_direct_absorption_percent": 0.0}, "ground_state": {"method": "r²SCAN", "program": "dft", "energy_above_hull_meV_per_atom": 0, "magnetic_order": "none"}, "notes_on_the_results": {"notes": ["Every transition is moved up by 1.22 eV, which makes the least direct gap 6.28 eV, as in HSE06. That is also its band gap.", "The transition across r²SCAN's least direct gap, at Γ, is forbidden or nearly so: its Kane energy 2|p|²/m is under 0.01 eV. The first transition at that point whose mean Kane energy is 1 eV or more lies 0.99 eV higher.", "Direct absorption that is under 1 per μm, but can still matter in a thick piece, begins at the least direct gap of 6.28 eV.", "The polarisations' onsets lie close together: their spread, from where one reaches 1 per μm to where all do, is 0.02 eV.", "Up to 13 eV, the mean ε₂, smoothed by 0.1 eV, has peaks of 4.8 at 8.5 eV and 3.8 at 11.5 eV."]}, "run_times": {"this_property": ["HSE06 single point (36 atoms, 2×2×2 k-mesh): 17 s on 16 vCPUs (AMD EPYC).", "r²SCAN single point with independent-particle optics (36 atoms, 3×3×3 k-mesh, 317 bands, k·p interpolation between the k-points): 1.9 min on 4 vCPUs (AMD EPYC).", "r²SCAN single point with independent-particle optics (36 atoms, 3×3×3 k-mesh, 1 k-point for the optics, 93 empty bands): 44 s on 4 vCPUs (AMD EPYC).", "Together these used 15 vCPU-minutes."]}}